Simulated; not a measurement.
{"material": "β-In₀.₂₅Ga₁.₇₅O₃/β-Al₀.₇₅In₀.₂₅GaO₃ on β-Al₀.₇₅In₀.₂₅GaO₃(001)", "family": "junctions of β-Ga₂O₃'s alloys", "design": {"substrate": "beta-Al0.75In0.25GaO3", "face": "001", "first": "beta-In0.25Ga1.75O3", "second": "beta-Al0.75In0.25GaO3"}, "junction": "β-In₀.₂₅Ga₁.₇₅O₃/β-Al₀.₇₅In₀.₂₅GaO₃ on β-Al₀.₇₅In₀.₂₅GaO₃(001)", "structure": "β-gallia", "substrate": "β-Al₀.₇₅In₀.₂₅GaO₃", "face": "(001)", "method": {"program": "dft", "version": "0.2.0 for most permittivities and relaxations of superlattices", "settings": "PAW at 520 eV. Each layer is relaxed in r²SCAN as a strained bulk crystal. Its band edges are those of a dielectric-dependent hybrid, which is PBE0 with its share of exact exchange set once to the inverse of the layer's electronic permittivity in r²SCAN. r²SCAN adds the shifts from a finer k-mesh and from spin–orbit coupling. The potentials at the atoms of an r²SCAN superlattice line up the two layers, whose middles are held while the interfaces relax, and the barriers are the mean of its two interfaces'."}, "check_against_measurements": {"summary": "The barrier for electrons was compared with 10 measured junctions of β-(Al,Ga)₂O₃ on β-Ga₂O₃ (Bhuiyan et al., 2020, 2021 and 2023; Wakabayashi et al., 2018), each a valence offset from photoemission plus measured gaps, with up to 52% Al, which was rounded to eighths. Its mean error was 0.07 eV in a value and 0.12 eV in a change between two junctions, but nine of the ten come from one laboratory and are uncertain by 0.15 to 0.2 eV, and four are on (100), which isn't offered here since its calculated value depends by up to 0.2 eV on where the alloy's cell is cut. The barrier for holes, on which the type of alignment rests, failed its check, and the face's effect, alloys with In or more Al, other substrates and the gaps are unchecked.", "properties": {"barrier for electrons": {"bar": "met", "least_change_taken_as_resolved": "0.2 eV"}}, "failed": {"barrier for holes": "an error in a change of 0.133 eV, against a bar of 0.06 and 0.125 for predicting no change"}}, "warnings": "An alloy is one small ordered cell, the interfaces are undoped, and the atoms don't vibrate. Whether a layer could be grown, or would relax its strain, separate or take another structure, is untested.", "definitions": "The barrier for electrons is the second layer's conduction edge less the first's, and that for holes is the first's valence edge less the second's. Of the four methods, the last is the result, and the only one that the check against measurements speaks of. The substrate only sets the lattice in the plane. Strain is positive under tension, against a lattice that in an alloy is interpolated linearly between calculated ones.", "barriers_from_the_first_layer_into_the_second_eV": {"r²SCAN": {"electrons": 0.547, "holes": -0.133}, "HSE06": {"electrons": 0.508, "holes": -0.121}, "dielectric-dependent hybrid": {"electrons": 0.597, "holes": 0.036}, "that hybrid with spin–orbit coupling": {"electrons": 0.597, "holes": 0.036}}, "calculated_alignment": "between straddling and staggered, as one barrier is under 0.1 eV", "layers": [{"material": "β-In₀.₂₅Ga₁.₇₅O₃", "is_an_ordered_model_of_an_alloy": true, "strains_along_the_cell_vectors_in_the_plane_percent": [-1.35, -1.59], "principal_strains_in_the_plane_percent": [-1.59, -1.35], "strain_along_the_growth_percent": 1.14, "mean_bonds_A": {"In–O": 2.132, "Ga–O": 1.998, "Ga–O in tetrahedra": 1.841}, "electronic_permittivity_r2scan": 3.8, "share_of_exact_exchange": 0.263, "orbitals_of_the_edges_r2scan": {"valence": {"O 2p": 0.981, "Ga 4p": 0.006, "Ga 3d": 0.006}, "conduction": {"O 2s": 0.312, "O 2p": 0.015, "In 5s": 0.109, "Ga 4s": 0.548, "Ga 4p": 0.015}}, "gap_eV": {"r²SCAN": 2.884, "HSE06": 4.015, "dielectric-dependent hybrid": 4.863, "that hybrid with spin–orbit coupling": 4.863}, "structure_before_relaxing_A": {"symbols": ["O", "O", "O", "O", "O", "O", "O", "O", "O", "O", "O", "O", "In", "Ga", "Ga", "Ga", "Ga", "Ga", "Ga", "Ga"], "cell": [[12.268, 0.0, 0.0], [0.0, 3.037, 0.0], [-1.362761, 0.0, 5.754118]], "positions": [[1.874316, 0.0, 0.632953], [8.008316, 1.5185, 0.632953], [5.734698, 0.0, 1.478808], [11.868698, 1.5185, 1.478808], [9.550109, 0.0, 2.51455], [3.416109, 1.5185, 2.51455], [1.355129, 0.0, 3.239569], [7.489129, 1.5185, 3.239569], [5.170541, 0.0, 4.27531], [-0.963459, 1.5185, 4.27531], [9.030923, 0.0, 5.121165], [2.896923, 1.5185, 5.121165], [7.668973, 0.0, 1.806793], [1.534973, 1.5185, 1.806793], [3.236266, 0.0, 3.947325], [9.370266, 1.5185, 3.947325], [10.884514, 0.0, 1.179594], [4.750514, 1.5185, 1.179594], [0.020725, 0.0, 4.574524], [6.154725, 1.5185, 4.574524]]}, "structure_after_relaxing_A": {"symbols": ["O", "O", "O", "O", "O", "O", "O", "O", "O", "O", "O", "O", "In", "Ga", "Ga", "Ga", "Ga", "Ga", "Ga", "Ga"], "cell": [[12.268, 0.0, 0.0], [0.0, 3.037, 0.0], [-1.348101, 0.0, 5.768398]], "positions": [[1.915263, 0.0, 0.654797], [8.090523, 1.5185, 0.492453], [5.563438, 0.0, 1.370346], [11.902332, 1.5185, 1.489031], [9.676175, 0.0, 2.615303], [3.377276, 1.5185, 2.509986], [1.344742, 0.0, 3.234447], [7.535441, 1.5185, 3.374324], [5.13663, 0.0, 4.233978], [-0.883587, 1.5185, 4.354113], [9.148006, 0.0, 5.19135], [2.845783, 1.5185, 5.059535], [7.627335, 0.0, 1.836701], [1.50703, 1.5185, 1.832962], [3.225966, 0.0, 3.89846], [9.480022, 1.5185, 4.035967], [10.913663, 0.0, 1.215898], [4.57526, 1.5185, 1.084083], [0.099711, 0.0, 4.635319], [6.117984, 1.5185, 4.564926]]}}, {"material": "β-Al₀.₇₅In₀.₂₅GaO₃", "is_an_ordered_model_of_an_alloy": true, "strains_along_the_cell_vectors_in_the_plane_percent": [0.0, 0.0], "principal_strains_in_the_plane_percent": [0.0, 0.0], "strain_along_the_growth_percent": 0.18, "mean_bonds_A": {"In–O": 2.134, "Al–O": 1.952, "Ga–O in tetrahedra": 1.848}, "electronic_permittivity_r2scan": 3.5, "share_of_exact_exchange": 0.286, "orbitals_of_the_edges_r2scan": {"valence": {"O 2p": 0.982, "Ga 3d": 0.009}, "conduction": {"O 2s": 0.293, "O 2p": 0.071, "In 5s": 0.152, "Al 3s": 0.125, "Ga 4s": 0.345, "Ga 4p": 0.008}}, "gap_eV": {"r²SCAN": 3.298, "HSE06": 4.402, "dielectric-dependent hybrid": 5.495, "that hybrid with spin–orbit coupling": 5.496}, "structure_before_relaxing_A": {"symbols": ["O", "O", "O", "O", "O", "O", "O", "O", "O", "O", "O", "O", "In", "Al", "Al", "Al", "Ga", "Ga", "Ga", "Ga"], "cell": [[12.268, 0.0, 0.0], [0.0, 3.037, 0.0], [-1.343098, 0.0, 5.632068]], "positions": [[1.876479, 0.0, 0.619527], [8.010479, 1.5185, 0.619527], [5.739752, 0.0, 1.447441], [11.873752, 1.5185, 1.447441], [9.558702, 0.0, 2.461214], [3.424702, 1.5185, 2.461214], [1.3662, 0.0, 3.170854], [7.5002, 1.5185, 3.170854], [5.18515, 0.0, 4.184626], [-0.94885, 1.5185, 4.184626], [9.048423, 0.0, 5.01254], [2.914423, 1.5185, 5.01254], [7.675147, 0.0, 1.768469], [1.541147, 1.5185, 1.768469], [3.249755, 0.0, 3.863598], [9.383755, 1.5185, 3.863598], [10.888545, 0.0, 1.154574], [4.754545, 1.5185, 1.154574], [0.036357, 0.0, 4.477494], [6.170357, 1.5185, 4.477494]]}, "structure_after_relaxing_A": {"symbols": ["O", "O", "O", "O", "O", "O", "O", "O", "O", "O", "O", "O", "In", "Al", "Al", "Al", "Ga", "Ga", "Ga", "Ga"], "cell": [[12.268, 0.0, 0.0], [0.0, 3.037, 0.0], [-1.369563, 0.0, 5.642331]], "positions": [[1.861829, 0.0, 0.683848], [8.062135, 1.5185, 0.451186], [5.5535, 0.0, 1.359284], [11.971689, 1.5185, 1.501123], [9.686109, 0.0, 2.592343], [3.311747, 1.5185, 2.449983], [1.364576, 0.0, 3.170517], [7.57182, 1.5185, 3.338657], [5.041604, 0.0, 4.09301], [-0.943006, 1.5185, 4.246213], [9.199362, 0.0, 5.063364], [2.867673, 1.5185, 4.898256], [7.639539, 0.0, 1.792389], [1.513563, 1.5185, 1.808799], [3.178093, 0.0, 3.793542], [9.477558, 1.5185, 3.965351], [10.966855, 0.0, 1.219566], [4.561281, 1.5185, 1.057844], [0.054026, 0.0, 4.528783], [6.044414, 1.5185, 4.409256]]}}], "superlattice": {"thicknesses_A": {"β-Al₀.₇₅In₀.₂₅GaO₃": 14.1, "β-In₀.₂₅Ga₁.₇₅O₃": 14.4}, "atoms_held": [1, 4, 7, 10, 13, 16, 19, 21, 23, 25, 26, 28, 31, 34, 37, 39, 41, 44, 46, 48, 51, 53, 54, 56, 58, 60, 63, 66, 69, 72, 75, 78, 80, 82, 85, 88, 91, 93, 95, 98], "structure_before_relaxing_A": {"symbols": ["O", "O", "O", "O", "O", "O", "O", "O", "O", "O", "O", "O", "O", "O", "O", "O", "O", "O", "O", "O", "O", "O", "O", "O", "O", "O", "O", "O", "O", "O", "In", "In", "In", "Al", "Al", "Al", "Al", "Al", "Al", "Al", "Ga", "Ga", "Ga", "Ga", "Ga", "Ga", "Ga", "Ga", "Ga", "Ga", "O", "O", "O", "O", "O", "O", "O", "O", "O", "O", "O", "O", "O", "O", "O", "O", "O", "O", "O", "O", "O", "O", "O", "O", "O", "O", "O", "O", "O", "O", "In", "In", "Ga", "Ga", "Ga", "Ga", "Ga", "Ga", "Ga", "Ga", "Ga", "Ga", "Ga", "Ga", "Ga", "Ga", "Ga", "Ga", "Ga", "Ga"], "cell": [[12.268, 0.0, 0.0], [0.0, 3.037, 0.0], [5.47384, 0.0, 28.526822]], "positions": [[1.861829, 0.0, 0.683848], [12.760266, 0.0, 6.326179], [11.390703, 0.0, 11.96851], [8.062135, 1.5185, 0.451186], [6.692572, 1.5185, 6.093517], [5.323009, 1.5185, 11.735848], [5.5535, 0.0, 1.359284], [4.183937, 0.0, 7.001615], [2.814374, 0.0, 12.643946], [11.971689, 1.5185, 1.501123], [10.602126, 1.5185, 7.143454], [9.232563, 1.5185, 12.785785], [9.686109, 0.0, 2.592343], [8.316546, 0.0, 8.234674], [6.946983, 0.0, 13.877005], [3.311747, 1.5185, 2.449983], [1.942184, 1.5185, 8.092314], [12.840621, 1.5185, 13.734645], [1.364576, 0.0, 3.170517], [12.263013, 0.0, 8.812848], [7.57182, 1.5185, 3.338657], [6.202257, 1.5185, 8.980988], [5.041604, 0.0, 4.09301], [3.672041, 0.0, 9.735341], [11.324994, 1.5185, 4.246213], [9.955431, 1.5185, 9.888544], [9.199362, 0.0, 5.063364], [7.829799, 0.0, 10.705695], [2.867673, 1.5185, 4.898256], [13.76611, 1.5185, 10.540587], [7.639539, 0.0, 1.792389], [6.269976, 0.0, 7.43472], [4.900413, 0.0, 13.077051], [1.513563, 1.5185, 1.808799], [12.412, 1.5185, 7.45113], [11.042437, 1.5185, 13.093461], [3.178093, 0.0, 3.793542], [14.07653, 0.0, 9.435873], [9.477558, 1.5185, 3.965351], [8.107995, 1.5185, 9.607682], [10.966855, 0.0, 1.219566], [9.597292, 0.0, 6.861897], [8.227729, 0.0, 12.504228], [4.561281, 1.5185, 1.057844], [3.191718, 1.5185, 6.700175], [14.090155, 1.5185, 12.342506], [12.322026, 0.0, 4.528783], [10.952463, 0.0, 10.171114], [6.044414, 1.5185, 4.409256], [4.674851, 1.5185, 10.051587], [10.085305, 0.0, 17.644824], [8.737204, 0.0, 23.413222], [3.992565, 1.5185, 17.48248], [14.912464, 1.5185, 23.250878], [13.73348, 0.0, 18.360373], [12.385379, 0.0, 24.128771], [7.804374, 1.5185, 18.479058], [6.456273, 1.5185, 24.247456], [5.578217, 0.0, 19.60533], [16.498116, 0.0, 25.373728], [11.547318, 1.5185, 19.500013], [10.199217, 1.5185, 25.268411], [10.862885, 0.0, 14.456076], [9.514784, 0.0, 20.224474], [8.166683, 0.0, 25.992872], [4.785584, 1.5185, 14.595953], [15.705483, 1.5185, 20.364351], [14.357382, 1.5185, 26.132749], [14.654773, 0.0, 15.455607], [13.306672, 0.0, 21.224005], [11.958571, 0.0, 26.992403], [8.634556, 1.5185, 15.575742], [7.286455, 1.5185, 21.34414], [5.938354, 1.5185, 27.112538], [6.398149, 0.0, 16.412979], [5.050048, 0.0, 22.181377], [15.969947, 0.0, 27.949775], [12.363926, 1.5185, 16.281164], [11.015825, 1.5185, 22.049562], [9.667724, 1.5185, 27.81796], [15.797377, 0.0, 18.826728], [14.449276, 0.0, 24.595126], [9.677072, 1.5185, 18.822989], [8.328971, 1.5185, 24.591387], [12.744109, 0.0, 15.120089], [11.396008, 0.0, 20.888487], [10.047907, 0.0, 26.656885], [6.730165, 1.5185, 15.257596], [5.382064, 1.5185, 21.025994], [16.301963, 1.5185, 26.794392], [6.815705, 0.0, 18.205925], [5.467604, 0.0, 23.974323], [12.745302, 1.5185, 18.07411], [11.397201, 1.5185, 23.842508], [9.617854, 0.0, 15.856948], [8.269753, 0.0, 21.625346], [6.921652, 0.0, 27.393744], [3.368127, 1.5185, 15.786555], [14.288026, 1.5185, 21.554953], [12.939925, 1.5185, 27.323351]]}, "structure_after_relaxing_A": {"symbols": ["O", "O", "O", "O", "O", "O", "O", "O", "O", "O", "O", "O", "O", "O", "O", "O", "O", "O", "O", "O", "O", "O", "O", "O", "O", "O", "O", "O", "O", "O", "In", "In", "In", "Al", "Al", "Al", "Al", "Al", "Al", "Al", "Ga", "Ga", "Ga", "Ga", "Ga", "Ga", "Ga", "Ga", "Ga", "Ga", "O", "O", "O", "O", "O", "O", "O", "O", "O", "O", "O", "O", "O", "O", "O", "O", "O", "O", "O", "O", "O", "O", "O", "O", "O", "O", "O", "O", "O", "O", "In", "In", "Ga", "Ga", "Ga", "Ga", "Ga", "Ga", "Ga", "Ga", "Ga", "Ga", "Ga", "Ga", "Ga", "Ga", "Ga", "Ga", "Ga", "Ga"], "cell": [[12.268, 0.0, 0.0], [0.0, 3.037, 0.0], [5.47384, 0.0, 28.526822]], "positions": [[1.862282, 0.0, 0.686968], [12.760266, 0.0, 6.326179], [11.386352, -0.0, 11.967053], [8.088992, 1.5185, 0.453987], [6.692572, 1.5185, 6.093517], [5.314192, 1.5185, 11.741151], [5.56196, -0.0, 1.348642], [4.183937, 0.0, 7.001615], [2.806004, 0.0, 12.653363], [11.972202, 1.5185, 1.490872], [10.602126, 1.5185, 7.143454], [9.227097, 1.5185, 12.78329], [9.689021, 0.0, 2.597799], [8.316546, 0.0, 8.234674], [6.945933, -0.0, 13.852483], [3.312933, 1.5185, 2.454796], [1.942184, 1.5185, 8.092314], [12.840086, 1.5185, 13.719525], [1.363531, -0.0, 3.169187], [12.263013, 0.0, 8.812848], [7.57119, 1.5185, 3.335972], [6.202257, 1.5185, 8.980988], [5.042336, -0.0, 4.087833], [3.672041, 0.0, 9.735341], [11.326097, 1.5185, 4.243531], [9.955431, 1.5185, 9.888544], [9.199362, 0.0, 5.063364], [7.828031, -0.0, 10.699685], [2.867673, 1.5185, 4.898256], [13.767102, 1.5185, 10.538232], [7.646914, -0.0, 1.789606], [6.269976, 0.0, 7.43472], [4.886714, 0.0, 13.084685], [1.514753, 1.5185, 1.805815], [12.412, 1.5185, 7.45113], [11.035521, 1.5185, 13.094784], [3.176811, 0.0, 3.796449], [14.07653, 0.0, 9.435873], [9.477864, 1.5185, 3.967746], [8.107995, 1.5185, 9.607682], [10.966133, 0.0, 1.225403], [9.597292, 0.0, 6.861897], [8.23266, -0.0, 12.494114], [4.56425, 1.5185, 1.070581], [3.191718, 1.5185, 6.700175], [14.094316, 1.5185, 12.339351], [12.322026, 0.0, 4.528783], [10.952689, 0.0, 10.171936], [6.044414, 1.5185, 4.409256], [4.675105, 1.5185, 10.0554], [10.092595, 0.0, 17.648486], [8.737204, 0.0, 23.413222], [3.986634, 1.5185, 17.4834], [14.912464, 1.5185, 23.250878], [13.73348, 0.0, 18.360373], [12.38666, 0.0, 24.131887], [7.804374, 1.5185, 18.479058], [6.454832, 1.5185, 24.242845], [5.578217, 0.0, 19.60533], [16.501011, 0.0, 25.377856], [11.547318, 1.5185, 19.500013], [10.194542, 1.5185, 25.264026], [10.859833, -0.0, 14.43792], [9.514784, 0.0, 20.224474], [8.160432, -0.0, 25.99247], [4.791421, 1.5185, 14.616916], [15.705483, 1.5185, 20.364351], [14.362924, 1.5185, 26.12998], [14.640242, 0.0, 15.462121], [13.306672, 0.0, 21.224005], [11.944027, -0.0, 26.97703], [8.642836, 1.5185, 15.597145], [7.286455, 1.5185, 21.34414], [5.94858, 1.5185, 27.107956], [6.399017, 0.0, 16.421435], [5.050048, 0.0, 22.181377], [15.994185, 0.0, 27.963587], [12.353244, 1.5185, 16.281661], [11.015825, 1.5185, 22.049562], [9.647477, 1.5185, 27.809496], [15.797377, 0.0, 18.826728], [14.455077, -0.0, 24.592866], [9.677072, 1.5185, 18.822989], [8.323367, 1.5185, 24.588992], [12.731112, 0.0, 15.120463], [11.396008, 0.0, 20.888487], [10.034902, -0.0, 26.64539], [6.740751, 1.5185, 15.272819], [5.382064, 1.5185, 21.025994], [16.312544, 1.5185, 26.800783], [6.817926, 0.0, 18.210502], [5.467604, 0.0, 23.974323], [12.744187, 1.5185, 18.074298], [11.397201, 1.5185, 23.842508], [9.632431, 0.0, 15.857282], [8.269753, 0.0, 21.625346], [6.926505, 0.0, 27.410087], [3.359586, 1.5185, 15.789448], [14.288026, 1.5185, 21.554953], [12.927182, 1.5185, 27.292108]]}}, "run_times": ["r²SCAN relaxation of a strained layer in the DFT code, 2 runs (20 atoms): 39 to 50 s each on 16 vCPUs (AMD EPYC).", "r²SCAN bands and permittivity of a strained layer in the DFT code, 2 runs (20 atoms): 78 to 89 s each on 16 vCPUs (AMD EPYC).", "r²SCAN, HSE06, dielectric-dependent hybrid and spin–orbit levels of a strained layer in the DFT code, 2 runs (20 atoms): 77 to 171 s each on 16 vCPUs (AMD EPYC, Intel Xeon).", "r²SCAN relaxation of the superlattice (100 atoms): 73 s on 16 vCPUs (AMD EPYC)."]}